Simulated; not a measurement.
{"material": "amorphous SiO₂/largely crystalline HfO₂ with an oxide layer of Sm, at 3.6×10¹⁴ cations/cm²", "family": "thinner and thicker dipole layers between amorphous silica and largely crystalline hafnia", "design": {"dopant": "Sm", "codopant": null, "share": 50, "cations": 4}, "added_cations_1e14_per_cm2": {"Sm": 3.63}, "method": "Learned potentials made this structure. NEP89 quenched the two films, and PET-MAD relaxed them, and then, with every mass set to 25 u, melted the middle of the stack at 5000 K, held it at 3200 K for 4.5 ps, cooled it to 1400 K in 9 ps and then to 100 K, and relaxed it. r²SCAN in our DFT code at 500 eV (PAW, Γ point, dipole correction) then relaxed it for up to 12 steps, towards 0.12 eV/Å. Atoms tagged 0 stayed where the potentials put them, and those tagged 2 moved as one body. The undoped stacks' and crystalline oxides' values were calculated beforehand in our DFT code, with the same PAW files. A threshold shift is the vacuum step of a blank, which is the same stack with a layer of HfO₂, less this stack's. The learned potential is poor for open 4f shells, so it melted Y in place of Sm, and only the DFT relaxation tells the two apart. There Sm is trivalent, with its 4f electrons held in the core, so their levels are left out of the gap. The blank's layer has as many cations as this one. What HSE06 adds to the blank is taken from a blank with eight. No cell was tested for whether bonds still join the silica to the hafnia.", "check_against_measurements": "At this dose the method failed its check. With La, Al and Y, mean shifts from the blank were 0.165 V off, where predicting no shift gives 0.166, though the three came out in the measured order. From the stack with no layer, which wasn't the check's zero, they were 0.05 V off. The measured values were interpolated or scaled from other doses, and the other elements and quantities are unchecked at this one. No measured shift was compared for Sm.", "limits": "There is no silicon channel, gate metal or fixed charge, and the layer was put at the interface by hand. The potentials have no explicit long-range electrostatics. PET-MAD's energies favour large dipoles more than r²SCAN's do, so it probably exaggerates differences between layers. The slab's free faces can set its gap. The melt's height is fixed by an assumed volume for each oxide, which the added thickness mostly repeats.", "note": "This is one small glass. Its step scatters from glass to glass by 0.6 to 1.2 V, depending on the layer, so only the mean of many is a prediction. A state's shares are as our DFT code divides it among the atoms, and another division would give other shares.", "caution": "Some of these results are doubtful; see the notes after them.", "zero_of_the_shifts": "The blank only adds HfO₂ to HfO₂, which should shift nothing, yet its vacuum step lies 0.21 ± 0.05 V from that of the stack with no layer, for an unknown cause. So the zero of these shifts is unsure by about that much, and those from the blank were mostly more negative than the measured ones.", "threshold_shift_of_all_cells_V": {"mean": -0.344, "standard_error": 0.074, "cells": 128, "mean_from_the_stack_with_no_layer": -0.13}, "r2SCAN": {"vacuum_step_hafnia_less_silica_eV": -0.611, "slab_gap_eV": 4.4, "highest_filled_state_shares": {"Si": 0.01, "O": 0.95, "Hf": 0.01, "Sm": 0.03}, "lowest_empty_state_shares": {"Si": 0.0, "O": 0.4, "Hf": 0.6, "Sm": 0.0}, "threshold_shift_V": -0.57, "largest_force_left_eV_per_angstrom": 0.117, "dopants": {"Sm": {"effective_coordination_number": 5.16, "oxygen_bond_angstrom": 2.337, "share_of_its_oxygens_on_Si": 0.67, "share_of_its_oxygens_on_Hf": 0.56}}, "Si_O_Si_bridges": 43, "oxygens_on_one_Si": 11, "O_O_bonds": 0}, "structure_from_the_learned_potentials": {"cell_angstrom": [10.5, 10.5, 28.0], "elements": "Si Si O O O Si O Si Si O O Si O O Si O O O O O O Si O O Si Si Si Si O O O Si O O O O Si O Si O O O O O Si O O O Si O O Si O Si O O Si O O O Si O Si O O O O O Si O Si O O O O Hf O Hf O Hf O O Hf O Hf Hf O O Hf O O O Hf O Hf O Hf O O O Hf O Hf O Hf Hf O Hf O O O O O O O O O O O O Hf O O O O Hf Hf O O Hf O O O Hf Hf Hf O Hf O O Hf O O O O Sm O O O Sm Sm Sm O O", "tags": "0110110001000111101101101011110110011101111111001001001110100000110001002121111122221222211212122111112211122121112121212212121212222122211122111111111111", "positions_angstrom": [[5.265, 9.789, 6.262], [7.484, 5.79, 9.351], [9.678, 4.881, 14.002], [4.364, 3.748, 6.667], [8.554, 5.204, 10.393], [10.155, 3.734, 12.993], [2.082, 4.79, 7.317], [4.171, 7.804, 8.275], [0.012, 1.104, 6.989], [4.504, 6.794, 12.186], [4.382, 6.175, 7.995], [0.307, 8.926, 5.997], [2.952, 1.602, 7.472], [5.096, 0.188, 11.097], [9.815, 9.099, 11.216], [5.839, 1.918, 13.18], [5.887, 4.684, 12.726], [5.263, 8.869, 7.639], [9.138, 2.551, 10.176], [9.982, 0.242, 11.126], [6.665, 4.502, 8.787], [5.349, 5.697, 11.448], [1.795, 2.921, 9.222], [0.81, 10.486, 6.1], [8.997, 1.481, 11.399], [8.231, 9.89, 6.234], [1.766, 8.968, 12.904], [8.145, 8.757, 13.892], [2.071, 4.613, 15.202], [9.108, 10.361, 14.372], [0.596, 0.721, 8.487], [5.283, 3.454, 13.639], [9.109, 2.447, 12.752], [3.448, 6.298, 5.626], [4.139, 8.991, 5.336], [8.781, 8.714, 12.371], [3.749, 9.834, 10.664], [6.301, 2.688, 10.836], [2.056, 1.378, 8.805], [4.348, 9.826, 16.939], [9.363, 8.382, 9.812], [1.334, 10.278, 13.735], [6.42, 6.472, 10.406], [3.675, 3.292, 13.546], [9.69, 4.096, 10.204], [3.232, 9.369, 12.155], [1.498, 8.148, 5.206], [10.365, 4.466, 8.794], [6.112, 1.319, 11.644], [6.758, 9.815, 5.575], [2.825, 8.132, 7.417], [5.674, 3.56, 9.643], [8.307, 6.558, 8.086], [2.994, 7.885, 5.809], [3.988, 8.471, 9.774], [2.804, 0.412, 9.886], [2.26, 3.252, 14.338], [8.932, 0.849, 6.626], [0.797, 8.596, 11.641], [9.318, 9.075, 5.308], [3.603, 5.219, 6.887], [0.397, 2.699, 6.878], [4.455, 2.186, 7.273], [5.073, 0.924, 6.436], [4.657, 4.57, 10.429], [0.079, 4.299, 11.523], [5.297, 2.321, 8.672], [10.45, 8.149, 7.416], [1.056, 3.74, 7.987], [9.088, 7.925, 15.045], [9.045, 8.014, 8.245], [8.076, 9.159, 7.667], [2.164, 5.648, 22.734], [2.152, 10.224, 19.056], [9.16, 5.648, 22.731], [9.191, 8.415, 17.217], [5.265, 7.299, 15.622], [3.85, 5.894, 18.731], [4.005, 4.666, 17.148], [7.356, 0.588, 18.615], [9.153, 2.839, 22.79], [2.158, 0.398, 22.74], [0.411, 1.69, 22.368], [0.415, 0.436, 20.785], [9.23, 3.212, 17.419], [9.166, 9.527, 21.271], [9.164, 0.399, 22.742], [0.41, 3.162, 20.982], [3.912, 6.938, 22.366], [9.467, 2.228, 15.615], [9.185, 7.07, 18.848], [5.661, 8.088, 22.793], [7.487, 5.862, 18.664], [5.657, 0.398, 22.727], [0.278, 0.71, 15.14], [7.419, 0.431, 20.784], [2.162, 4.276, 21.263], [5.693, 1.734, 18.935], [2.143, 4.445, 19.066], [3.707, 2.187, 17.572], [5.57, 3.226, 17.514], [7.438, 9.741, 17.03], [9.157, 4.273, 21.265], [7.398, 5.684, 20.784], [0.473, 6.027, 18.619], [4.027, 0.425, 18.562], [9.025, 1.75, 18.786], [5.655, 4.278, 21.267], [2.164, 2.84, 22.791], [7.534, 7.136, 16.993], [2.162, 8.09, 22.792], [6.744, 9.72, 14.148], [0.319, 7.27, 16.929], [5.547, 7.009, 18.591], [7.416, 8.408, 20.981], [0.05, 10.125, 16.81], [5.657, 5.646, 22.745], [9.179, 9.706, 19.049], [3.9, 0.429, 20.779], [7.506, 4.514, 17.101], [5.662, 9.519, 21.263], [5.654, 2.838, 22.791], [0.272, 4.65, 17.086], [3.913, 8.404, 20.974], [5.72, 9.689, 19.121], [3.907, 1.689, 22.36], [2.17, 3.542, 17.137], [3.909, 3.152, 20.966], [7.156, 1.94, 16.951], [7.411, 6.937, 22.368], [0.415, 8.408, 20.971], [0.416, 5.685, 20.779], [7.404, 3.158, 20.972], [0.306, 0.503, 18.676], [0.414, 6.942, 22.362], [2.163, 9.526, 21.265], [3.916, 5.681, 20.782], [5.782, 8.483, 17.208], [9.128, 4.521, 19.137], [2.261, 6.99, 18.671], [7.407, 1.692, 22.362], [9.167, 8.088, 22.794], [5.904, 3.651, 15.118], [5.748, 4.475, 19.12], [0.755, 2.228, 17.816], [0.579, 6.396, 14.977], [2.039, 2.098, 15.469], [7.59, 0.704, 11.632], [7.077, 7.383, 13.62], [5.015, 8.236, 13.682], [7.507, 1.219, 14.882], [7.032, 5.92, 15.161], [1.981, 7.719, 13.892], [1.024, 2.934, 13.362]]}, "structure_after_r2SCAN": {"cell_angstrom": [10.5, 10.5, 28.0], "elements": "Si Si O O O Si O Si Si O O Si O O Si O O O O O O Si O O Si Si Si Si O O O Si O O O O Si O Si O O O O O Si O O O Si O O Si O Si O O Si O O O Si O Si O O O O O Si O Si O O O O Hf O Hf O Hf O O Hf O Hf Hf O O Hf O O O Hf O Hf O Hf O O O Hf O Hf O Hf Hf O Hf O O O O O O O O O O O O Hf O O O O Hf Hf O O Hf O O O Hf Hf Hf O Hf O O Hf O O O O Sm O O O Sm Sm Sm O O", "tags": "0110110001000111101101101011110110011101111111001001001110100000110001002121111122221222211212122111112211122121112121212212121212222122211122111111111111", "positions_angstrom": [[5.265, 9.789, 6.262], [7.518, 5.758, 9.358], [9.775, 4.576, 14.006], [4.364, 3.748, 6.667], [8.554, 5.089, 10.387], [10.316, 3.5, 12.946], [2.082, 4.79, 7.317], [4.171, 7.804, 8.275], [0.012, 1.104, 6.989], [4.599, 6.576, 12.288], [4.382, 6.175, 7.995], [0.307, 8.926, 5.997], [2.952, 1.602, 7.472], [5.261, 0.147, 10.817], [10.061, 8.965, 11.158], [6.058, 1.687, 12.956], [6.15, 4.507, 12.739], [5.263, 8.869, 7.639], [9.302, 2.436, 10.106], [10.231, 0.105, 11.061], [6.665, 4.502, 8.787], [5.497, 5.558, 11.519], [1.796, 2.92, 9.221], [0.81, 10.486, 6.1], [9.197, 1.306, 11.269], [8.231, 9.89, 6.234], [2.016, 8.862, 12.759], [8.43, 8.502, 13.847], [2.411, 4.296, 15.093], [9.426, 9.992, 14.402], [0.596, 0.721, 8.487], [5.537, 3.182, 13.526], [9.3, 2.192, 12.679], [3.448, 6.298, 5.626], [4.139, 8.991, 5.336], [9.111, 8.527, 12.347], [3.856, 9.837, 10.579], [6.583, 2.587, 10.691], [2.056, 1.378, 8.805], [4.761, 9.346, 16.76], [9.446, 8.323, 9.788], [1.507, 10.15, 13.56], [6.477, 6.413, 10.449], [3.941, 3.066, 13.339], [9.721, 4.02, 10.193], [3.462, 9.373, 12.088], [1.498, 8.148, 5.206], [10.365, 4.466, 8.794], [6.332, 1.18, 11.415], [6.758, 9.815, 5.575], [2.825, 8.132, 7.417], [5.77, 3.5, 9.65], [8.307, 6.558, 8.086], [2.994, 7.885, 5.809], [4.004, 8.425, 9.762], [2.843, 0.402, 9.857], [2.535, 2.993, 14.142], [8.932, 0.849, 6.626], [1.076, 8.453, 11.474], [9.318, 9.075, 5.308], [3.603, 5.219, 6.887], [0.397, 2.699, 6.878], [4.455, 2.186, 7.273], [5.073, 0.924, 6.436], [4.774, 4.421, 10.538], [0.099, 4.216, 11.513], [5.297, 2.321, 8.672], [10.45, 8.149, 7.416], [1.056, 3.74, 7.987], [9.336, 7.517, 14.934], [9.045, 8.014, 8.245], [8.076, 9.159, 7.667], [2.564, 5.101, 22.589], [2.556, 9.703, 18.904], [9.559, 5.101, 22.585], [9.55, 7.931, 17.161], [5.624, 6.857, 15.574], [4.233, 5.363, 18.595], [4.382, 4.157, 16.994], [7.753, 0.105, 18.492], [9.552, 2.292, 22.645], [2.558, -0.15, 22.595], [0.81, 1.142, 22.223], [0.814, -0.111, 20.639], [9.588, 2.73, 17.315], [9.566, 8.98, 21.125], [9.564, -0.148, 22.596], [0.809, 2.615, 20.836], [4.311, 6.391, 22.221], [9.868, 1.924, 15.422], [9.567, 6.544, 18.753], [6.061, 7.541, 22.648], [7.857, 5.346, 18.533], [6.057, -0.15, 22.581], [0.598, 0.35, 15.166], [7.819, -0.116, 20.639], [2.562, 3.728, 21.118], [6.067, 1.223, 18.754], [2.544, 3.894, 18.922], [4.074, 1.668, 17.378], [5.941, 2.734, 17.357], [7.826, 9.23, 16.982], [9.556, 3.726, 21.119], [7.797, 5.137, 20.639], [0.849, 5.503, 18.497], [4.411, -0.079, 18.392], [9.458, 1.23, 18.66], [6.054, 3.73, 21.122], [2.564, 2.293, 22.646], [7.906, 6.66, 16.918], [2.561, 7.543, 22.647], [7.053, 9.487, 14.108], [0.667, 6.778, 16.819], [5.927, 6.484, 18.518], [7.816, 7.861, 20.836], [0.42, 9.58, 16.709], [6.056, 5.099, 22.6], [9.591, 9.184, 18.937], [4.299, -0.118, 20.634], [7.897, 4.03, 16.965], [6.062, 8.972, 21.118], [6.054, 2.291, 22.646], [0.656, 4.114, 17.006], [4.312, 7.857, 20.828], [6.089, 9.186, 18.988], [4.306, 1.141, 22.215], [2.551, 3.058, 16.968], [4.308, 2.605, 20.82], [7.61, 1.495, 16.848], [7.81, 6.39, 22.223], [0.814, 7.861, 20.826], [0.816, 5.138, 20.634], [7.804, 2.611, 20.826], [0.712, -0.022, 18.54], [0.814, 6.394, 22.217], [2.563, 8.979, 21.12], [4.315, 5.134, 20.637], [6.184, 7.98, 17.159], [9.509, 3.993, 19.008], [2.643, 6.454, 18.53], [7.807, 1.144, 22.217], [9.566, 7.541, 22.648], [6.205, 3.171, 14.997], [6.128, 3.944, 18.97], [1.16, 1.606, 17.491], [0.948, 6.136, 14.783], [2.391, 1.765, 15.192], [7.789, 0.506, 11.411], [7.326, 7.193, 13.464], [5.189, 8.066, 13.794], [7.832, 1.048, 14.635], [7.548, 5.562, 14.9], [2.304, 7.637, 13.757], [1.278, 2.848, 13.16]]}, "notes_on_the_results": {"known_limit": "Where our DFT code holds a lanthanide's 4f shell in the core, it uses pslibrary's PAW files with an added f projector. That projector was set by agreement with VASP, so a repeat in VASP isn't wholly independent. "}, "run_times": ["melt and quench of 2 cells with the learned potential PET-MAD, 64 runs (154 atoms): 2,962 to 6,970 s each on 4 vCPUs (AMD EPYC).", "r²SCAN relaxation in our DFT code, 128 runs (154 atoms): 125 to 928 s each on 16 vCPUs (AMD EPYC, Intel Xeon).", "HSE06 single point in our DFT code, 4 runs (154 atoms): 391 to 704 s each on 16 vCPUs (AMD EPYC, Intel Xeon)."]}